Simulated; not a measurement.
{"formula": "YBi3Cr4O12", "space_group": "Pm", "property": "dielectric response", "method": {"name": "r²SCAN+U (U = 1 eV on Cr) finite displacements for the vibrations and the Born charges, by forces and Berry phases, and HSE06 perturbation theory for the electronic permittivity, at 0 K, in its magnetic order", "program": "dft", "known_error": "In our tests of this method on magnetic insulators in which HSE06 gave a value, most of them with a U, the electronic permittivity was typically 5% from the measured one (12 crystals, whose mean errors reached 10%), and the static one typically 7% (15, many measured at room temperature, whose mean errors reached 21%)."}, "notes": ["Perturbation theory here doesn't take r²SCAN with spin, so the electronic permittivity is HSE06's, on the same structure.", "r²SCAN can greatly overstate the polar distortion of a salt of Pb or Bi, and the frequencies and the static permittivity may then be well off.", "The indices and the reflectance, at normal incidence, hold well below the gap and above the vibrations, and the polarisability is by Clausius and Mossotti's relation. A single permittivity is a mean over directions, and the single index and the reflectance follow from the mean electronic permittivity. The principal indices are listed lowest first, and the birefringence is their spread.", "Tensors have x along a and y in the plane of a and b, and a Born tensor is that of the atom at its site's listed position, with a row for each direction of the field. An element's sites are numbered in the structure's order.", "The listed frequencies are harmonic, at Γ and transverse, with each degenerate set given once. Stability away from Γ wasn't calculated.", "The static permittivity is for a cell that keeps its shape, so it leaves out any part from a piezoelectric strain.", "The values leave out spin–orbit coupling.", "The remaining notes are on the crystal's structure and ground state.", "In our tests on oxides, the gap in r²SCAN with a U missed measured ones by 0.5 eV on average, and was about as often too wide as too narrow.", "With spin–orbit coupling a gap in r²SCAN+U is usually too narrow, so it needn't be nearer the real one than the gap without.", "r²SCAN+U can choose the wrong magnetic order, or give one to a crystal that really has none."], "structure": {"cell": {"a": 5.367, "b": 7.697, "c": 5.566, "beta": 90.03}, "sites": [["Y", "1a", -0.0003, 0, 0.0013], ["Bi", "1a", 0.4752, 0, 0.5101], ["Bi", "1b", 0.4964, 0.5, 0.6098], ["Bi", "1b", 0.9783, 0.5, 0.1077], ["Cr", "2c", 0.4846, 0.2467, 0.063], ["Cr", "2c", 0.9847, 0.2476, 0.5616], ["O", "1a", 0.5868, 0, 0.0862], ["O", "1a", 0.8948, 0, 0.5967], ["O", "1b", 0.076, 0.5, 0.538], ["O", "1b", 0.3952, 0.5, 0.0406], ["O", "2c", 0.1788, 0.1987, 0.2603], ["O", "2c", 0.2771, 0.1983, 0.7732], ["O", "2c", 0.6796, 0.292, 0.3636], ["O", "2c", 0.7885, 0.2893, 0.8621]], "relaxed_in": "r²SCAN+U (U = 1 eV on Cr)", "starting_structure": "a guess, made by putting other elements into another crystal's structure, and relaxing or resizing it with learned potentials"}, "values": {"static_permittivity": 45.1, "electronic_permittivity": 5.94, "ionic_permittivity": 39.2, "refractive_index": 2.44, "principal_refractive_indices": [2.429, 2.433, 2.452], "birefringence": 0.023, "reflectance_below_the_gap": 0.175, "electronic_polarisability_Å3_per_formula_unit": 34.2, "static_permittivity_tensor": [[39.9, 0, 1.9], [0, 59.9, 0], [1.9, 0, 35.5]], "electronic_permittivity_tensor": [[6.01, 0, -0.01], [0, 5.9, 0], [-0.01, 0, 5.92]], "born_charges_e": [{"site": "Y", "mean": 4.14, "tensor": [[4.23, 0, 0.29], [0, 4.09, 0], [-0.11, 0, 4.09]]}, {"site": "Bi1", "mean": 5.18, "tensor": [[5.12, 0, -0.39], [0, 5.5, 0], [-0.22, 0, 4.94]]}, {"site": "Bi2", "mean": 4.87, "tensor": [[5.05, 0, -0.63], [0, 4.62, 0], [-0.14, 0, 4.95]]}, {"site": "Bi3", "mean": 5.09, "tensor": [[5.35, 0, 0.75], [0, 4.8, 0], [0.25, 0, 5.12]]}, {"site": "Cr1", "mean": 3.47, "tensor": [[3.26, 0.09, 0.08], [0.11, 3.43, -0.1], [0.23, -0.3, 3.7]]}, {"site": "Cr2", "mean": 3.47, "tensor": [[3.57, 0.11, -0.16], [-0.09, 3.44, -0.09], [-0.22, -0.14, 3.4]]}, {"site": "O1", "mean": -2.66, "tensor": [[-2.12, 0, 0.49], [0, -3.39, 0], [0.43, 0, -2.48]]}, {"site": "O2", "mean": -2.65, "tensor": [[-2.91, 0, -0.45], [0, -3.3, 0], [-0.53, 0, -1.73]]}, {"site": "O3", "mean": -2.75, "tensor": [[-2.95, 0, -0.57], [0, -2.91, 0], [-0.67, 0, -2.38]]}, {"site": "O4", "mean": -2.76, "tensor": [[-2.91, 0, 0.58], [0, -2.94, 0], [0.71, 0, -2.43]]}, {"site": "O5", "mean": -2.77, "tensor": [[-2.86, 0.46, 0.33], [0.47, -2.5, 0.17], [0.44, 0.15, -2.96]]}, {"site": "O6", "mean": -2.76, "tensor": [[-2.73, -0.07, -0.34], [0.08, -2.49, -0.35], [-0.37, -0.34, -3.07]]}, {"site": "O7", "mean": -2.85, "tensor": [[-2.81, -0.27, -0.22], [-0.17, -2.75, -0.15], [-0.21, -0.21, -3.0]]}, {"site": "O8", "mean": -2.78, "tensor": [[-2.85, 0.04, 0.27], [-0.03, -2.37, -0.3], [0.26, -0.28, -3.12]]}], "infrared_active_frequencies_cm-1": [63, 78, 79, 82, 99, 104, 109, 124, 126, 153, 161, 180, 182, 198, 211, 229, 249, 255, 264, 266, 279, 290, 296, 299, 312, 326, 326, 335, 350, 352, 356, 356, 359, 369, 374, 385, 400, 408, 409, 422, 425, 442, 472, 493, 497, 504, 505, 512, 519, 525, 531, 534, 537, 552, 642, 655, 678], "permittivity_that_each_adds": [1.32, 10.3, 0.16, 0.74, 1.07, 0.12, 5.46, 3.3, 4.46, 0.29, 2.44, 1.67, 0.51, 0.09, 0.0, 0.03, 0.0, 0.02, 0.06, 0.05, 0.11, 0.03, 0.2, 0.38, 0.07, 0.73, 0.05, 0.76, 0.04, 0.55, 0.08, 0.13, 0.01, 0.0, 0.06, 0.0, 0.09, 0.43, 0.64, 0.27, 0.7, 0.19, 0.01, 0.01, 0.2, 0.37, 0.0, 0.07, 0.4, 0.29, 0.11, 0.04, 0.01, 0.0, 0.03, 0.0, 0.0], "other_optical_frequencies_cm-1": [], "highest_polar_longitudinal_frequency_cm-1": 681}, "ground_state": {"method": "r²SCAN+U", "program": "dft", "energy_above_hull_meV_per_atom": 19, "magnetic_order": "antiferromagnetic"}, "notes_on_the_results": {"notes": ["Of the 39.2 that the ions add to the mean permittivity, 10.3 comes from the vibration at 78 cm⁻¹ (kinetic energy 52% Bi, 26% O, 11% Y and 10% Cr), 5.46 from that at 109 cm⁻¹ (52% Bi, 27% O and 13% Cr) and 4.46 from that at 126 cm⁻¹ (47% Bi, 24% O and 20% Cr). The lowest vibration that adds 0.1 or more is at 63 cm⁻¹ (94% Bi), and adds 1.32. The polar vibrations' mean frequency, weighted by what each adds and taken over inverse squares, is 106 cm⁻¹.", "The lowest optical vibration's kinetic energy is 94% Bi, and the highest one's 100% O.", "For comparison, the crystal was relaxed again and calculated wholly in PBEsol, with a U of 2.8 eV on Cr. Its volume there is 1.0% smaller. Its gap on the k-mesh is then 2.27 eV. That gives a mean electronic permittivity of 7.20 and a static one of 40.4, with the lowest vibration at 65 cm⁻¹. That relaxation, and any run in PBEsol with phonons or Berry phases, count in this record's times, but not in its values."]}, "run_times": {"this_property": ["r²SCAN+U finite-difference Γ-point phonons with their ground state (20 atoms, 72 k-points, spin-polarised): 12 min on 16 vCPUs (AMD EPYC).", "r²SCAN+U single point with Berry-phase polarisation, 69 runs (20 atoms, 144 k-points, spin-polarised): 19 s to 2.5 min each on 16 vCPUs, summing to 64 min.", "HSE06 single point (20 atoms, 24 k-points, spin-polarised): 77 s on 16 vCPUs (Intel Xeon).", "HSE06 DFPT permittivity and Born charges with their ground state (20 atoms, 24 k-points, further k-points of its own for the field's response, spin-polarised): 13 min on 32 vCPUs (Intel Xeon).", "PBEsol+U single point (20 atoms, 36 k-points, spin-polarised): 46 s on 4 vCPUs (Intel Xeon).", "PBEsol+U single point (20 atoms, 180 k-points, spin-polarised): 45 s on 16 vCPUs (Intel Xeon).", "PBEsol+U relaxation (20 atoms, 36 k-points, spin-polarised, 6 steps): 11 s on 16 vCPUs (AMD EPYC).", "PBEsol+U single point with band energies, 3 runs (20 atoms, 180 k-points, spin-polarised): from 25 s (bands at 98 k-points) to 54 s (bands at 30 k-points) on 16 vCPUs, summing to 1.9 min.", "PBEsol+U DFPT Γ-point phonons, permittivity and Born charges with their ground state (20 atoms, 72 k-points, further k-points of its own for the field's response, spin-polarised): 6.6 min on 16 vCPUs (Intel Xeon).", "Together these used 30 vCPU-hours."]}}